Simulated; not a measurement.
{"formula": "LiCoSe2", "space_group": "P-3m1", "property": "Bader charges", "method": {"name": "r²SCAN, with Bader's analysis of the density", "program": "our DFT code", "known_error": "In our tests on over 100 crystals, our DFT code's and VASP's mean charges of an element differed by 0.01 e in the median, and by about 0.3 e at most, in perchlorates, where our DFT code's match a calculation with all the electrons."}, "notes": ["A Bader charge is not an oxidation state: in a salt it's usually smaller, and in an alloy it also counts how the atoms share the space.", "Our own script averages the atoms' charges, and gives any maximum of the density on a bond between two like atoms of a non-metal or metalloid to those atoms."], "structure": {"cell": {"a": 3.578, "c": 5.986}, "sites": [["Li", "1a", 0, 0, 0], ["Co", "1b", 0, 0, 0.5], ["Se", "2d", "1/3", "2/3", 0.2932]], "relaxed_in": "r²SCAN", "starting_structure": "a calculated one, made by putting other elements into a structure from the Materials Project or the Crystallography Open Database and relaxing it with the learned potential PET-OMat"}, "values": {"mean_charges_e": {"Li": 0.89, "Co": 0.62, "Se": -0.76}, "mean_basin_volumes_Å3": {"Li": 3.7, "Co": 10.4, "Se": 26.2}}, "ground_state": {"method": "r²SCAN", "program": "our DFT code", "energy_above_hull_meV_per_atom": 17, "magnetic_order": "none"}, "notes_on_the_results": {"notes": ["The remaining notes are on the crystal's structure and ground state.", "At its size, the gap in r²SCAN is typically 20 to 40% too narrow, by our tests, and can be under half the real one."]}, "run_times": {"this_property": ["Our DFT code, r²SCAN single point with Bader charges (4 atoms, 756 k-points): 9 s on 4 vCPUs (Intel Xeon)."]}}